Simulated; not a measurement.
{"title": "SiH₂(g) → SiH₂*, at the two atoms of one dimer (bare Ge and bare Ge) on otherwise Cl-covered Ge(001)-2×1", "sort": "addition to dangling bonds", "process": "epitaxy on Ge from the vapour, or its doping, pretreatment or contamination", "equation": "SiH₂(g) → SiH₂*", "surface": "Cl-covered Ge(001)-2×1: rows of dimers, eight to a cell. Each dangling bond bears Cl, except at the reacting site. The site is the two atoms of one dimer (Ge and Ge), which are bare. What it costs to uncover a site isn't counted. In the equation, * marks a group on the surface.", "molecules": ["silylene"], "series": [{"series": "addition to dangling bonds, as the crystal changes (reaction: SiH₂(g) → SiH₂*; face: (001)-2×1; cover of the other sites: Cl; site: the two atoms of one dimer)", "what_changes": "the crystal", "here": "Ge, at the two atoms of one dimer (bare Ge and bare Ge)"}, {"series": "addition to dangling bonds, as the cover of the other sites changes (reaction: SiH₂(g) → SiH₂*; crystal: Ge; face: (001)-2×1; at the two atoms of one dimer (bare Ge and bare Ge))", "what_changes": "the cover of the other sites", "here": "Cl"}, {"series": "addition to dangling bonds, as the reaction changes (crystal: Ge; face: (001)-2×1; cover of the other sites: Cl; at the two atoms of one dimer (bare Ge and bare Ge))", "what_changes": "the reaction", "here": "SiH₂(g) → SiH₂*"}], "method": {"slab": "The slab has 7 atomic layers, and was built at the bulk's r²SCAN+rVV10 lattice constants. Its lowest two layers are held, as is the underside's ending of H. The top's reconstruction and cover were chosen, and weren't tested against others. For this record DFT relaxed all but the 64 held atoms of the slab's 158 (Ge₁₁₂H₃₂Cl₁₄), in a periodic cell of 16.00 by 16.00 Å at 90° (2.56 nm²) that is 27.5 Å high.", "dft": "Plane-wave PAW DFT in our DFT code, with a cutoff of 510 eV (around which the plane waves fade out), the single k-point (0.25, 0.25), Gaussian smearing of 0.02 eV and a dipole correction. Each gas is one molecule in a box, at the same cutoff. Structures were converged on r²SCAN+rVV10's own forces, to 0.03 eV/Å unless a doubt says otherwise, by our optimiser, in which a learned potential only chooses the next point. Each energy is then a single point with a search for lower electronic states, magnetic ones included. The values in HSE06-D3(BJ), rev-vdW-DF2 and RPBE are such single points on r²SCAN+rVV10's structures, and not those methods' own minima or saddles. RPBE has no dispersion term, so can put a state that dispersion binds, as it does a large adsorbed molecule, far too high.", "search": "Paths were searched with the potential PET-MAD (PET-MAD-S 1.6, learned from r²SCAN without spin), with D3(BJ) added. From 1 choice of reacting atoms it relaxed 80 poses with the bonds half made, tried to climb from 3 of them to saddles, and drove the bonds from 10 other starts, and found 9 paths, repeats included. One of the lowest paths was then tried in DFT. A lower path, or another reaction altogether, may exist. Any barrier between the gas and the path's start wasn't searched for in DFT.", "clusters": "A value “on a cluster” is the slab's in HSE06-D3(BJ), plus the named method's less HSE06-D3(BJ)'s on H14Ge9Si, which is cut from each structure around the reacting atoms, with H on its 12 cut bonds. A gas is its own cluster. Those runs are our DFT code's, all-electron and scalar-relativistic, with the functionals in x2c-TZVPPall with added diffuse functions, and with no counterpoise correction. Whatever the cluster leaves out, such as most of a molecule's binding by dispersion, stays the hybrid's. As a test of the cut, the change from r²SCAN+rVV10 to HSE06-D3(BJ) in the reaction energy differs by 0.02 eV between cluster and slab, or 1% of that value.", "zero_point_terms": "They are harmonic, from the vibrations of 9 atoms at and around the reacting bonds, with all the others held. Each is for r²SCAN+rVV10's own states, and needn't suit a method whose value is between others."}, "known_errors": ["This sort of step missed our check against measurements. Against the measured activation energy of acetylene's sticking on Si(001), with zero-point terms added and the lowest of our mechanisms, r²SCAN+rVV10 was 0.50 eV too low (311% of its size). On the same structures the error was 0.48 eV (302%) in HSE06-D3(BJ), 0.41 eV (255%) in rev-vdW-DF2, 0.01 eV (6%) in RPBE. An apparent activation energy of sticking is only a rough measure of the saddle's energy from the gas.", "In 94 random steps of this kind, a second search with two to four times the tries found a path more than 0.1 eV lower, or one with no barrier, in 6, where barriers averaged 1.0 eV. Six slower ones hadn't ended, and neither search can find a mechanism that wasn't among its routes.", "On our structures, mostly of non-metals, VASP's single points repeated 133 of r²SCAN+rVV10's barriers to 0.008 eV on average (1% of their mean size), and 159 reaction energies to 0.012 eV (1%). A finer k-mesh moved such values by under 0.01 eV on average (under 1%), and by 0.17 eV at most.", "Energies are electronic ones, extrapolated to no smearing, with no zero-point, thermal or entropy terms and no spin–orbit coupling. They hold for this slab and coverage, and the slab's size wasn't varied for this case."], "doubts": ["Some of these results are doubtful; see the notes after them."], "reacting_bonds": {"site_and_mechanism": "the Si atom bridges the two sites", "bonds_to_form": ["Si159–Ge11", "Si159–Ge12"]}, "outcome": "No barrier was found along this path. DFT followed it downhill to the reacted state. It starts 0.22 eV below the reactants apart, with the gas's nearest atom 3.8 Å from one of the surface's.", "values": [{"quantity": "barrier from the path's start to its end", "definition": "No saddle was found, in r²SCAN+rVV10. The other methods didn't test that.", "eV": {"r²SCAN+rVV10": 0.0}}, {"quantity": "reaction energy", "definition": "The energy of the path's end less that of the reactants apart. It's negative where the step releases energy. The product is the minimum in which this path ends, and may not be the lowest.", "eV": {"r²SCAN+rVV10": -3.39, "HSE06-D3(BJ)": -3.34, "rev-vdW-DF2": -2.79, "RPBE": -2.39, "ωB97M-V on a cluster": -3.03}, "agreement": "The slab's 3 methods with dispersion agree on the sign, and span 0.60 eV, or 18% of r²SCAN+rVV10's value. RPBE, without dispersion, has the same sign as r²SCAN+rVV10.", "zero_point_term_to_add_eV": {"r²SCAN+rVV10": 0.16}}], "states": {"about": "All of these are r²SCAN+rVV10's, unless a key names another method. An atom's number is its place in the cell, and a bonded neighbour is any atom within about 1.3 times the sum of the covalent radii, which at a saddle can be a mere contact. Energies count from the surface before the step, with any arriving gas far away. Stiff vibrations are the harmonic ones above 1300 cm⁻¹, of the atoms around the reacting bonds alone. Bader's charges are left out where their basins were doubtful, and on a slab with covalent bonds between like atoms, where their signs can mislead. Löwdin's are on another scale, and are too positive by the electrons that their orbitals miss, as their mean shows. A slab's gap and edges are those of the whole thin slab at its k-points, surface states and underside included, so they aren't the material's own. Those points omit Γ, so they can overstate even the slab's gap, and serve only to compare states. Where a molecule has no bound empty level, its LUMO is a state of its box. The dipole is the whole cell's, and is positive where its positive end is on top.", "in_order": [{"state": "the surface before the step", "is": "a minimum", "bonded_neighbours_Å": {"Ge11": "Ge23 2.43, Ge27 2.44, Ge12 2.53", "Ge12": "Ge11 2.53, Ge28 2.53, Ge24 2.53"}, "loewdin_charges_e": {"Ge11": 0.26, "Ge12": 0.01, "mean of all atoms": 0.03}, "gap_eV": {"r²SCAN+rVV10": 1.1, "HSE06-D3(BJ)": 1.51}, "band_edges_from_the_vacuum_eV": {"r²SCAN+rVV10": {"highest_filled": -6.46, "lowest_empty": -5.36}, "HSE06-D3(BJ)": {"highest_filled": -6.7, "lowest_empty": -5.19}}, "dipole_e_Å": -1.9}, {"state": "the arriving gas", "is": "a molecule of SiH₂", "stiff_vibrations_per_cm": [2040, 2044], "bonded_neighbours_Å": {"Si159": "H161 1.52, H160 1.52"}, "loewdin_charges_e": {"Si159": 0.29, "mean of all atoms": 0.05}, "homo_lumo_gap_eV": {"r²SCAN+rVV10": 2.58, "HSE06-D3(BJ)": 3.01}}, {"state": "the path's start", "is": "no minimum, but the point from which DFT's free relaxation began, as the potential's search placed it", "energy_eV": -0.22, "lengths_Å": {"Si159–Ge11": 3.94, "Si159–Ge12": 4.83}}, {"state": "the path's end", "is": "a minimum", "energy_eV": -3.39, "lengths_Å": {"Si159–Ge11": 2.37, "Si159–Ge12": 2.36}, "stiff_vibrations_per_cm": [2212, 2251], "bonded_neighbours_Å": {"Ge11": "Si159 2.37, Ge23 2.42, Ge27 2.42, Ge12 2.62", "Ge12": "Si159 2.36, Ge28 2.42, Ge24 2.42, Ge11 2.62", "Si159": "H160 1.48, H161 1.48, Ge12 2.36, Ge11 2.37"}, "loewdin_charges_e": {"Ge11": -0.06, "Ge12": -0.06, "Si159": 0.46, "mean of all atoms": 0.03}, "gap_eV": {"r²SCAN+rVV10": 1.58, "HSE06-D3(BJ)": 1.94}, "dipole_e_Å": -1.71}]}, "structures": {"about": "Positions in Å of the reacting groups and the atoms that hold them, with the vacuum along +z. The slab is periodic in its plane, so two bonded atoms may be printed a cell apart. The minima and saddles are r²SCAN+rVV10's.", "the path's start": "Ge11 8.52 8.00 15.87; Ge12 10.92 8.00 15.05; Ge23 8.10 6.15 14.17; Ge24 11.92 6.00 14.09; Ge27 8.11 9.85 14.17; Ge28 11.92 10.00 14.09; Si159 9.53 7.94 19.68; H160 8.61 6.77 19.97; H161 8.47 8.96 20.03", "the path's end": "Ge11 8.68 8.00 15.34; Ge12 11.31 8.00 15.34; Ge23 8.11 6.01 14.08; Ge24 11.89 6.01 14.08; Ge27 8.11 9.99 14.08; Ge28 11.89 9.99 14.08; Si159 10.01 8.00 17.31; H160 10.01 6.74 18.09; H161 10.00 9.24 18.11"}, "notes_on_the_results": {"doubts": ["The single point of the arriving gas has a force of 0.24 eV/Å, where the run that made its structure had 0.01."]}, "run_times": ["relaxations with the learned potential PET-MAD and D3(BJ) (158 atoms): 47 s on 8 vCPUs (AMD EPYC).", "r²SCAN+rVV10 relaxation in our DFT code, with the learned potential PET-MAD choosing the steps, 3 runs (158 atoms): 113 to 120 s each on 16 vCPUs (AMD EPYC).", "r²SCAN+rVV10 single point in our DFT code, with a search for lower electronic states, 5 runs (158 to 161 atoms): 208 to 3,488 s each on 16 vCPUs (AMD EPYC, Intel Xeon).", "search for the step's paths with the learned potential PET-MAD and D3(BJ) (161 atoms): 536 s on 16 vCPUs (Intel Xeon).", "r²SCAN+rVV10 relaxation of a molecule in our DFT code, with the learned potential PET-MAD choosing the steps (3 atoms): 16 s on 8 vCPUs (AMD EPYC).", "r²SCAN+rVV10 single point of a molecule in our DFT code, with a search for lower electronic states (3 atoms): 55 s on 8 vCPUs (AMD EPYC).", "r²SCAN+rVV10 search for saddles and their ends in our DFT code, with the learned potential PET-MAD choosing the steps (161 atoms): 1,087 s on 16 vCPUs (Intel Xeon).", "rev-vdW-DF2 single point of a molecule in our DFT code, with a search for lower electronic states (3 atoms): 14 s on 8 vCPUs (AMD EPYC).", "RPBE single point of a molecule in our DFT code, with a search for lower electronic states (3 atoms): 8 s on 8 vCPUs (AMD EPYC).", "HSE06-D3(BJ) single point of a molecule in our DFT code, with a search for lower electronic states (3 atoms): 20 s on 8 vCPUs (AMD EPYC).", "rev-vdW-DF2 single point in our DFT code, with a search for lower electronic states, 2 runs (158 to 161 atoms): 143 to 404 s each on 16 vCPUs (AMD EPYC, Intel Xeon).", "RPBE single point in our DFT code, with a search for lower electronic states, 2 runs (158 to 161 atoms): 155 to 298 s each on 16 vCPUs (AMD EPYC).", "HSE06-D3(BJ) single point in our DFT code, with a search for lower electronic states (158 atoms): 40 s on one H200.", "HSE06-D3(BJ) single point in our DFT code, with a search for lower electronic states (161 atoms): 44 s on one H100.", "r²SCAN+rVV10 force constants by finite differences in our DFT code, 2 runs (158 to 161 atoms): 837 to 1,641 s each on 16 vCPUs (AMD EPYC).", "r²SCAN+rVV10 force constants by finite differences in our DFT code (3 atoms): 43 s on 8 vCPUs (AMD EPYC).", "single points of a molecule or a capped cluster in HSE06-D3(BJ), ωB97M-V, r²SCAN+rVV10, in a triple-zeta basis, in our DFT code, 2 runs (3 to 21 atoms): 4 to 35 s each on 8 vCPUs (AMD EPYC).", "single points of a molecule or a capped cluster in HSE06-D3(BJ), ωB97M-V, r²SCAN+rVV10, in a triple-zeta basis, in our DFT code (24 atoms): 65 s on 16 vCPUs (AMD EPYC)."]}